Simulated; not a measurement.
{"formula": "Pd8SnGe2", "space_group": "Immm", "property": "plasma frequency and Fermi velocity", "method": {"name": "r²SCAN", "program": "The DFT code and BoltzTraP2 26.3.1", "known_error": "In our tests on 28 metals, its plasma frequencies missed the measured ones by 13% in the median and were mostly too high, most of all in the magnets Fe and FeSn, at 1.7 and 2.6 times the measured."}, "notes": ["BoltzTraP2 interpolated the bands from 1513 irreducible k-points. The sums over the Fermi surface are at 300 K, without spin–orbit coupling. The plasma frequency is Drude's, unscreened. All electrons are taken to have one mean free path λ, which isn't calculated. Correlations that make electrons heavier are left out."], "values": {"plasma_frequency_eV": 4.73, "rms_fermi_velocity_1e5_m_per_s": 7.0, "resistivity_times_mean_free_path_1e-16_ohm_m2": 15.9, "lowest_plasma_frequency_eV": 4.02, "highest_plasma_frequency_eV": 5.24, "resistivity_times_mean_free_path_along_best_axis_1e-16_ohm_m2": 13.0, "resistivity_times_mean_free_path_along_worst_axis_1e-16_ohm_m2": 21.8}, "structure": {"cell": {"a": 3.959, "b": 7.104, "c": 12.209}, "sites": [["Pd", "4g", 0, 0.3036, 0], ["Pd", "4i", 0, 0, 0.1487], ["Pd", "8l", 0, 0.2205, 0.3343], ["Sn", "2b", 0, 0.5, 0.5], ["Ge", "4j", 0.5, 0, 0.3223]], "relaxed_in": "r²SCAN", "starting_structure": "a calculated one from the Alexandria database"}, "ground_state": {"method": "r²SCAN", "program": "dft", "energy_above_hull_meV_per_atom": 38, "magnetic_order": "none"}, "notes_on_the_results": {"notes": ["The plasma frequency is 5.24 eV along b, 4.85 along c and 4.02 along a, with a root mean square of 4.73. On their own k-mesh, these sums have 0.27 states per eV and atom at the Fermi level.", "The resistivity times λ is 13.0 × 10⁻¹⁶ Ω m² along b, 15.2 along c and 21.8 along a, with a harmonic mean of 15.9."]}, "run_times": {"this_property": ["r²SCAN single point with band energies, 8 runs (11 atoms, 300 k-points): from 5 s (bands at 93 k-points) to 40 s (bands at 320 k-points) on 16 vCPUs, summing to 3.2 min.", "BoltzTraP2, band interpolation and Boltzmann transport, 4 runs (11 atoms, 5 bands): from 7 s (93 irreducible k-points) to 19 s (1,513 irreducible k-points) on 4 vCPUs (AMD EPYC), summing to 43 s.", "Together these used 54 vCPU-minutes."]}}